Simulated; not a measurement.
{"formula": "ZnHfN2", "space_group": "I4_1/amd", "property": "relaxed structure and formation energy", "method": {"name": "r²SCAN", "program": "dft", "known_error": "On compounds other than oxides and halides in our tests, it missed measured formation enthalpies by 0.06 eV per atom and volumes by 1.6% on average. Its competing phases and elements may have used any of our builds. Put on one zero, their energies agreed within 0.13 meV per atom in nine of ten, but about one magnetic run in fifty ended in another state."}, "notes": ["The values with spin–orbit coupling rest on a further run, with no atom moved. All the others leave it out.", "The hull is built from a list of measured and predicted phases of these elements, in the same method. Most of those were relaxed by a learned potential and then loosely by DFT, which in a few left the potential's cell as it was.", "In our tests the cohesive energies of 22 transition metals missed by 0.4 eV per atom on average, and a compound carries its elements' errors in proportion.", "The formation energy is relative to hcp Zn, hcp Hf and N₂ molecules.", "The gap in r²SCAN is typically 20 to 30% too narrow, by our tests."], "caution": "Some of these results are doubtful; see the notes after them.", "values": {"formation_energy_eV_per_atom": -1.11, "energy_above_hull_meV_per_atom": 64, "cohesive_energy_eV_per_atom": 5.46, "band_gap_eV": 1.47, "gap_is_direct": false, "least_direct_gap_eV": 2.18, "density_g_per_cm3": 9.95, "volume_Å3_per_atom": 11.34, "magnetic_order": "none", "formation_energy_with_spin_orbit_eV_per_atom": -1.108, "band_gap_with_spin_orbit_eV": 1.48, "least_direct_gap_with_spin_orbit_eV": 2.08, "dimensions_of_bonding": 3, "is_polar": false, "nearest_neighbours_Å": {"Hf–N": 2.18, "Zn–N": 2.18}, "neighbours": {"Zn": "6 N (4 at 2.18 and 2 at 2.58 Å), 8 Hf (4 at 3.08 and 4 at 3.24 Å) and 4 Zn at 3.24 Å [ZnN₆ octahedron, uneven bonds, angles 85 to 95°]", "Hf": "6 N (4 at 2.18 and 2 at 2.21 Å), 8 Zn (4 at 3.08 and 4 at 3.24 Å) and 4 Hf at 3.24 Å [HfN₆ octahedron, angles 85 to 95°]", "N": "3 Hf (2 at 2.18 and 1 at 2.21 Å) and 3 Zn (2 at 2.18 and 1 at 2.58 Å)"}, "lowest_mixture_of_other_formulas": [{"formula": "Hf3N4", "space_group": "Pnma", "share_of_atoms": 0.583, "formation_energy_eV_per_atom": -1.873, "structure_is_from": "the Materials Project"}, {"formula": "Zn3N2", "space_group": "Ia-3", "share_of_atoms": 0.417, "formation_energy_eV_per_atom": -0.029, "structure_is_from": "the Materials Project"}], "energy_above_that_mixture_meV_per_atom": -5}, "structure": {"origin_choice": 2, "cell": {"a": 4.351, "c": 9.585}, "sites": [["Zn", "4a", 0, 0.75, 0.125], ["Hf", "4b", 0, 0.25, 0.375], ["N", "8e", 0, 0.25, 0.1445]], "relaxed_in": "r²SCAN", "before_relaxation": {"source": "a calculated one from the Alexandria database", "space_group": "I4_1/amd", "origin_choice": 2, "cell": {"a": 4.366, "c": 9.722}, "sites": [["Zn", "4a", 0, 0.75, 0.125], ["Hf", "4b", 0, 0.25, 0.375], ["N", "8e", 0, 0.25, 0.1467]]}}, "notes_on_the_results": {"notes": ["A learned potential took the relaxation's first steps, and DFT finished it. Its relaxation looked for no distortion of lower symmetry, except any that an order of spins or orbitals brings. A separate calculation of its harmonic phonons, in the same method, gave an imaginary mode. That may mean that the crystal would distort at 0 K. These values are for the structure as given.", "Through its 6 N, Zn shares edges with 4 Zn and 8 Hf, and corners with 4 Zn (Zn–N–Zn 170°) and 2 Hf. Through its 6 N, Hf shares edges with 8 Zn and 4 Hf, and corners with 2 Zn and 4 Hf (Hf–N–Hf 170°).", "The crystal lies 64 meV per atom above another structure of this formula, one from the Materials Project in space group P3m1. That structure has a formation energy of −1.174 eV per atom and 12.0 Å³ per atom, and is listed with 4 atoms in its primitive cell. On its own mesh of k-points, that structure's gap is 2.6 eV in r²SCAN.", "No moments survive from a start with parallel spins.", "The band gap is indirect, from the zone-boundary point k = (0.5, 0.5, 0) to Γ. The least direct gap lies at Γ. Here k is in the reciprocal axes of the conventional cell."]}, "run_times": {"relaxation_and_ground_state": ["The learned potential PET-MAD, first guess at the structure, which DFT may not use (8 atoms): 16 s on 4 vCPUs (AMD EPYC).", "r²SCAN single point, 3 runs (8 atoms): from 6 s (128 k-points, spin-polarised) to 8 s (400 k-points) on 4 vCPUs (AMD EPYC), summing to 21 s.", "r²SCAN relaxation (8 atoms, 128 k-points, 9 steps): 8 s on 4 vCPUs (AMD EPYC).", "r²SCAN single point with band energies, 2 runs (8 atoms, 128 k-points): 6 s (bands at 7 k-points) and 9 s (bands at 70 k-points) on 4 vCPUs (AMD EPYC).", "r²SCAN+SOC single point with band energies (8 atoms, 75 k-points, bands at 10 k-points): 12 s on 4 vCPUs (AMD EPYC).", "Together these used 4.8 vCPU-minutes."]}}